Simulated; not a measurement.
{"formula": "K2CaZr3O8", "space_group": "R3m", "property": "refractive index and optical absorption", "method": {"name": "r²SCAN by independent particles, moved to HSE06's gap, without excitons, local fields, phonons or spin–orbit coupling", "program": "dft", "known_error": "In our tests on 54 crystals with direct gaps over 1.2 eV, it missed the refractive index measured below the gap by 3% on average, while Abbe numbers were about a quarter too high, and absorption near the edge was often only half the measured."}, "notes": ["The remaining notes are on the crystal's structure and ground state.", "The gap in r²SCAN is typically 20 to 30% too narrow, by our tests."], "structure": {"cell": {"a": 6.574, "c": 19.347}, "sites": [["K", "3a", 0, 0, 0], ["K", "3a", 0, 0, 0.354], ["Ca", "3a", 0, 0, 0.5212], ["Zr", "9b", 0.1653, 0.8347, 0.833], ["O", "3a", 0, 0, 0.2208], ["O", "3a", 0, 0, 0.7788], ["O", "9b", 0.1587, 0.8413, 0.1158], ["O", "9b", 0.186, 0.814, 0.5566]], "relaxed_in": "r²SCAN", "starting_structure": "a calculated one from the Alexandria database"}, "values": {"refractive_index_at_long_wavelengths": 1.78, "electronic_permittivity": 3.17, "refractive_index_at_589_nm": 1.81, "refractive_index_at_589_nm_by_polarisation": {"across c": 1.86, "along c": 1.71}, "birefringence_at_long_wavelengths": 0.144, "birefringence_at_589_nm": 0.155, "abbe_number": 39, "onset_of_direct_absorption_at_1_per_μm_eV": 5.93, "onset_above_band_gap_eV": 0.13, "onset_of_direct_absorption_at_10_per_μm_eV": 6.16, "direct_absorption_at_589_nm_per_μm": 0, "efficiency_of_an_ideal_solar_cell_0.5_μm_thick_by_direct_absorption_percent": 0.0}, "ground_state": {"method": "r²SCAN", "program": "dft", "energy_above_hull_meV_per_atom": 72, "magnetic_order": "none"}, "notes_on_the_results": {"notes": ["Every transition is moved up by 1.10 eV, which makes the least direct gap 5.88 eV, as in HSE06. The band gap in HSE06 is 5.79 eV, and without phonons nothing is absorbed between the two.", "The transition across r²SCAN's least direct gap, at Γ, is weak: its Kane energy 2|p|²/m is 0.15 eV, as a mean over polarisations (0.21 across c and 0.03 along c). Several states lie at each end, and the Kane energy is summed over those at one end. The first transition at that point whose mean Kane energy is 1 eV or more lies 0.27 eV higher.", "Some polarisation reaches 1 per μm at 5.91 eV, and at 6.09 eV all of them do, a spread of 0.18 eV. By axis, it is first reached at 5.91 eV across c and 6.09 eV along c.", "Up to 13 eV, the mean ε₂, smoothed by 0.1 eV, has peaks of 4.1 at 7.3 eV, 3.6 at 9.7 eV and 4.4 at 11.9 eV.", "The onsets share the error of HSE06's gap. In our tests on crystals other than halides to which it gave 4 to 6 eV, HSE06 missed 14 measured band gaps by 0.4 eV on average, nearly always too narrow, and 28 edges of absorption by as much, either way."]}, "run_times": {"this_property": ["HSE06 single point with band energies (14 atoms, 25 k-points, bands at 5 k-points): 33 s on 16 vCPUs (Intel Xeon).", "r²SCAN single point with independent-particle optics (14 atoms, 108 k-points, 125 bands, k·p interpolation between the k-points): 81 s on 4 vCPUs (Intel Xeon).", "r²SCAN single point with independent-particle optics (14 atoms, 108 k-points, 1 k-point for the optics, 50 empty bands): 32 s on 4 vCPUs (Intel Xeon).", "Together these used 16 vCPU-minutes."]}}